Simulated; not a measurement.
{"formula": "FrVN2", "space_group": "Fd-3m", "property": "relaxed structure and formation energy", "method": {"name": "r²SCAN", "program": "dft", "known_error": "On compounds other than oxides and halides in our tests, it missed measured formation enthalpies by 0.06 eV per atom and volumes by 1.6% on average."}, "notes": ["DFT took every step of the relaxation. No distortion of lower symmetry was looked for, except any that an order of spins or orbitals brings, so the crystal may be unstable against one.", "The values with spin–orbit coupling rest on a further run, with no atom moved. All the others leave it out.", "The hull is built from a list of measured and predicted phases of these elements, in the same method. Most of those were relaxed by a learned potential and then loosely by DFT, which in a few left the potential's cell as it was.", "The formation energy is relative to bcc Fr (a calculated form, as the solid has never been made), bcc V and N₂ molecules.", "Our list of phases has no other structure of this formula, so none was compared.", "Nearly all the compounds of Fr from which the hull is built are copies of like elements' compounds, so a missing competing phase is likelier than usual.", "Francium has no stable isotope, so this crystal is radioactive."], "structure": {"origin_choice": 2, "cell": {"a": 8.374}, "sites": [["Fr", "8a", 0.125, 0.125, 0.125], ["V", "8b", 0.375, 0.375, 0.375], ["N", "16d", 0.5, 0.5, 0.5]], "relaxed_in": "r²SCAN", "before_relaxation": {"source": "a guess, made by putting other elements into another crystal's structure, with its cell estimated from like compounds, by learned potentials and a fit to DFT's volumes", "space_group": "Fd-3m", "origin_choice": 2, "cell": {"a": 8.483}, "sites": [["Fr", "8a", 0.125, 0.125, 0.125], ["V", "8b", 0.375, 0.375, 0.375], ["N", "16d", 0.5, 0.5, 0.5]]}}, "values": {"formation_energy_eV_per_atom": -0.889, "energy_above_hull_meV_per_atom": 0, "band_gap_eV": 0.75, "gap_is_direct": false, "least_direct_gap_eV": 0.77, "density_g_per_cm3": 6.83, "volume_Å3_per_atom": 18.35, "magnetic_order": "none", "formation_energy_with_spin_orbit_eV_per_atom": -0.891, "band_gap_with_spin_orbit_eV": 0.74, "least_direct_gap_with_spin_orbit_eV": 0.76, "dimensions_of_bonding": 3, "is_polar": false, "nearest_neighbours_Å": {"V–N": 1.81, "Fr–N": 3.47}, "neighbours": {"Fr": "12 N at 3.47 Å", "V": "4 N at 1.81 Å [VN₄ tetrahedron]", "N": "2 V at 1.81 Å (180° apart) and 6 Fr at 3.47 Å"}, "shortest_distances_of_other_pairs_Å": {"Fr–Fr": 3.63, "Fr–V": 3.63, "V–V": 3.63}, "lowest_mixture_of_other_formulas": [{"formula": "VN", "space_group": "P-6m2", "share_of_atoms": 0.5, "formation_energy_eV_per_atom": -1.355, "structure_is_from": "the Materials Project"}, {"formula": "FrN2", "space_group": "Cmcm", "share_of_atoms": 0.375, "formation_energy_eV_per_atom": -0.155, "structure_is_by_analogy": true}, {"formula": "Fr", "share_of_atoms": 0.125}], "energy_above_that_mixture_meV_per_atom": -154}, "notes_on_the_results": {"notes": ["Through its 4 N, V shares corners with 4 V (V–N–V 180°). That count leaves out Fr.", "The relaxed crystal is itself among the listed phases, one built by analogy with a form of CsVN₂.", "No lower state came from starting with parallel spins.", "The band gap is indirect, from L to Γ. The least direct gap lies at Γ.", "At its size, the gap in r²SCAN is typically 20 to 40% too narrow, by our tests, and can be under half the real one."]}, "run_times": {"relaxation_and_ground_state": ["r²SCAN single point, 6 runs (8 atoms): from 3 s (5×5×5 k-mesh, light settings) to 21 s (4×4×4 k-mesh, spin-polarised) on 4 vCPUs, summing to 42 s.", "r²SCAN relaxation (8 atoms, 5×5×5 k-mesh, 5 steps): 25 s on 4 vCPUs (Intel Xeon).", "r²SCAN single point with band energies, 2 runs (8 atoms, 6×6×6 k-mesh): 4 s (bands at 12 k-points) and 5 s (bands at 48 k-points) on 4 vCPUs (AMD EPYC).", "r²SCAN+SOC single point with band energies (8 atoms, 5×5×5 k-mesh, bands at 7 k-points): 17 s on 4 vCPUs (AMD EPYC).", "Together these used 6.2 vCPU-minutes."]}}